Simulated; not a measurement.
{"formula": "WS2", "space_group": "P6_3/mmc", "property": "a dopant's or impurity's charge states, levels and formation energy", "of": {"defect": "Ba on W's site"}, "series": ["Guests on W's site in WS2 (P6_3/mmc)", "Ba on W's site in different crystals"], "results": {"r²SCAN+rVV10": {"method": {"name": "r²SCAN+rVV10 supercell at one k-point, searched from several starting structures in PBEsol, corrected for its size, and set against HSE06's band edges, with the energies of the states that are stable or nearly so from a larger supercell of 114 atoms at four k-points", "program": "VASP 6.6.1 for the supercells and the alignment of the band edges, and our DFT code for the host's permittivities, gap in HSE06 and competing phases, with our own scripts for the search, the relaxations and the size correction", "known_error": "As it's run here, against 16 measured levels of s and p elements on a site (12 in Si or Ge), this method was 0.09 eV off on average, or 7% of the gap (34% at worst), where guessing mid-gap is 31% off. That passed our mark. It gave no value for 2 more. The tests of the method as it's run here weren't blind: the calculation, and our rules for which values count, were refined after results on those cases had been seen, though nothing was fitted to them. Formation energies were checked only for 8 interstitial 3d metals in Si, and were 0.43 eV (16%) from measured ones on average, and mostly too low.", "formation_energies": "They are VASP's, all shifted by under 0.01 eV, which is our DFT code's difference from it on single points at a charge of −1, each with its own elements. That is because VASP's PAW files here are lighter."}, "values": {"host_band_gap_in_HSE06_eV": 1.58, "stable_charges": [1, 0, -1, -2, -3], "transition_levels": [{"charges": "+1/0", "above_valence_band_eV": 0.08, "below_conduction_band_eV": 1.5}, {"charges": "0/-1", "above_valence_band_eV": 0.4, "below_conduction_band_eV": 1.18}, {"charges": "-1/-2", "above_valence_band_eV": 1.08, "below_conduction_band_eV": 0.5}, {"charges": "-2/-3", "above_valence_band_eV": 1.27, "below_conduction_band_eV": 0.31}], "formation_energy_with_fermi_level_at_valence_band_top_eV": {"+2": 8.41, "+1": 7.91, "0": 7.99, "-1": 8.39, "-2": 9.47, "-3": 10.74, "-4": 12.55}, "formation_energy_with_fermi_level_in_mid_gap_eV": 7.6, "growth_for_these_energies": {"favours_the_defect": "most", "chemical_potentials_from_elements_at_0_K_eV": {"Ba": -4.69, "W": -2.36}, "in_equilibrium_with": ["solid BaS₃ from the Materials Project", "solid BaS from the Materials Project"]}, "unpaired_electrons": {"+1": 1, "0": null, "-1": 1, "-2": null, "-3": 1}, "capture_of_a_carrier": {"check_of_the_relaxation_energy": {"method": "r²SCAN+rVV10 in VASP, on its own structures, corrected for each cell's size", "in_the_first_supercell_at_one_k_point_eV": 0.08}, "doubt": "In r²SCAN+rVV10 a larger supercell with four k-points makes the relaxation energy 88% higher. Neither cell's value is known to be right. This capture's own is the first cell's, so it and the distance, Huang–Rhys factor, barrier and emission that go with it can't be trusted. The zero-phonon line doesn't depend on it.", "charge_before": -2, "captures": "hole", "zero_phonon_line_eV": 1.08, "relaxation_energy_eV": 0.08, "mean_phonon_energy_meV": null, "huang_rhys_factor": null, "classical_barrier_to_nonradiative_capture_eV": null, "emission_peak_if_radiative_eV": null, "emission_width_at_300_K_eV": null}}, "bader_charges": {"method": "Bader's partition of r²SCAN+rVV10's density in our DFT code, on VASP's structures and spins, in units of e. They are usually much smaller than formal charges.", "by_the_cell's_charge": {"+1": {"guest": 1.22, "atom_that_it_replaces": 1.46, "nearest_neighbours": [{"element": "S", "count": 6, "mean_charge": -0.69, "in_the_perfect_crystal": -0.73}]}, "0": {"guest": 1.18, "atom_that_it_replaces": 1.46, "nearest_neighbours": [{"element": "S", "count": 6, "mean_charge": -0.73, "in_the_perfect_crystal": -0.73}]}, "−1": {"guest": 1.15, "atom_that_it_replaces": 1.46, "nearest_neighbours": [{"element": "S", "count": 6, "mean_charge": -0.77, "in_the_perfect_crystal": -0.73}]}, "−2": {"guest": 1.1, "atom_that_it_replaces": 1.46, "nearest_neighbours": [{"element": "W", "count": 6, "mean_charge": 1.42, "in_the_perfect_crystal": 1.46}, {"element": "S", "count": 6, "mean_charge": -0.82, "in_the_perfect_crystal": -0.73}]}, "−3": {"guest": 1.07, "atom_that_it_replaces": 1.46, "nearest_neighbours": [{"element": "W", "count": 6, "mean_charge": 1.38, "in_the_perfect_crystal": 1.46}, {"element": "S", "count": 6, "mean_charge": -0.85, "in_the_perfect_crystal": -0.73}]}}}, "second_code": {"method": "Our DFT code repeated the stable states in r²SCAN+rVV10 as single points on VASP's structures and spins, with its own PAW files and its own energies of the elements. It then searched each for a lower electronic state, with the spin free and the atoms held. The structures, the band edges, any change in a larger supercell and any hydrogen-like estimate are taken from the first calculation, so those aren't checked.", "levels_above_valence_band": {"(+1/0)": {"VASP_eV": 0.08, "dft_eV": 0.07, "difference_as_percent_of_the_gap": -0.7}, "(0/−1)": {"VASP_eV": 0.4, "dft_eV": 0.38, "difference_as_percent_of_the_gap": -1.5}, "(−1/−2)": {"VASP_eV": 1.08, "dft_eV": 1.06, "difference_as_percent_of_the_gap": -1.1}, "(−2/−3)": {"VASP_eV": 1.27, "dft_eV": 1.26, "difference_as_percent_of_the_gap": -1.1}}, "formation_energy_from_the_elements_in_mid_gap": {"VASP_eV": 5.26, "dft_eV": 5.26, "difference_as_percent": 0.0}, "search_by_charge": {"+1": "It found no state more than 0.05 eV lower.", "0": "It found no state more than 0.05 eV lower.", "−1": "It found no state more than 0.05 eV lower.", "−2": "It found no state more than 0.05 eV lower.", "−3": "It found no state more than 0.05 eV lower."}}, "g0w0": {"method": "Our DFT code ran G₀W₀ from r²SCAN, without spin–orbit coupling, on the host's own cell, with a k-mesh of 5×5×2, and on the defect's closed shells, with the supercell's 54 sites and one k-point. A closed shell's quasiparticle gives the level with the atoms held, and our own code corrects that for the cell's size, taking its charge as a point. It also adds the change that treating the layers as dielectric slabs makes to r²SCAN+rVV10's level in that cell. VASP's energy of the relaxation that follows is added where an electron leaves, and subtracted where one arrives. A level that takes several electrons at once is the mean of its steps. These levels weren't converged in the cell's size or checked against measurements, and a d or f level can depend strongly on the functional from which G₀W₀ starts.", "host's_gap_eV": 1.58, "levels": {"(0/−1)": {"r²SCAN+rVV10's_level_as_percent_of_HSE06's_gap": 25, "G₀W₀'s_level_above_its_valence_band_eV": 0.3, "as_percent_of_its_gap": 19, "steps": [{"from_charge": 0, "to_charge": -1, "G₀W₀'s_level_with_the_atoms_held_eV": 0.53, "r²SCAN+rVV10's_relaxation_energy_eV": 0.1, "change_in_a_larger_supercell_eV": -0.13}]}}}}, "HSE06": {"method": {"name": "HSE06 supercell at one k-point, with the atoms relaxed from where r²SCAN+rVV10 left them after a search in PBEsol, and corrected for its size, with r²SCAN+rVV10's changes of energy in a larger supercell of 114 atoms at four k-points", "program": "Our DFT code, after the semilocal runs in VASP 6.6.1, with our own scripts for the search, the relaxations and the size correction", "known_error": "As it's run here, against 18 measured levels of s and p elements on a site (13 in Si or Ge), this method was 0.08 eV off on average, or 9% of the gap (36% at worst), and mostly too high, where guessing mid-gap is 32% off. That passed our mark. The tests of the method as it's run here weren't blind: the calculation, and our rules for which values count, were refined after results on those cases had been seen, though nothing was fitted to them."}, "values": {"host_band_gap_eV": 1.59, "stable_charges": [0, -1, -2, -3], "transition_levels": [{"charges": "0/-1", "above_valence_band_eV": 0.24, "below_conduction_band_eV": 1.35}, {"charges": "-1/-2", "above_valence_band_eV": 0.95, "below_conduction_band_eV": 0.64}, {"charges": "-2/-3", "above_valence_band_eV": 1.18, "below_conduction_band_eV": 0.41}], "capture_of_a_carrier": {"check_of_the_relaxation_energy": {"method": "r²SCAN+rVV10 in VASP, on its own structures, corrected for each cell's size", "in_the_first_supercell_at_one_k_point_eV": 0.08}, "doubt": "In r²SCAN+rVV10 a larger supercell with four k-points makes the relaxation energy 88% higher. Neither cell's value is known to be right. This capture's own is the first cell's, so it and the distance, Huang–Rhys factor, barrier and emission that go with it can't be trusted. The zero-phonon line doesn't depend on it.", "charge_before": -2, "captures": "hole", "zero_phonon_line_eV": 0.95, "relaxation_energy_eV": 0.06, "mean_phonon_energy_meV": null, "huang_rhys_factor": null, "classical_barrier_to_nonradiative_capture_eV": null, "emission_peak_if_radiative_eV": null, "emission_width_at_300_K_eV": null}}}, "DD-RSH-CAM": {"method": {"name": "DD-RSH-CAM supercell at one k-point, with the atoms relaxed from where r²SCAN+rVV10 left them after a search in PBEsol, and corrected for its size, with r²SCAN+rVV10's changes of energy in a larger supercell of 114 atoms at four k-points", "program": "Our DFT code, after the semilocal runs in VASP 6.6.1, with our own scripts for the search, the relaxations and the size correction", "known_error": "As it's run here, against 16 measured levels of s and p elements on a site (13 in Si or Ge), this method was 0.10 eV off on average, or 10% of the gap (42% at worst), and mostly too high, where guessing mid-gap is 31% off. That passed our mark. It gave no value for 2 more. The tests of the method as it's run here weren't blind: the calculation, and our rules for which values count, were refined after results on those cases had been seen, though nothing was fitted to them."}, "values": {"host_band_gap_eV": 1.62, "stable_charges": [0, -1, -2, -3], "transition_levels": [{"charges": "0/-1", "above_valence_band_eV": 0.3, "below_conduction_band_eV": 1.31}, {"charges": "-1/-2", "above_valence_band_eV": 1.02, "below_conduction_band_eV": 0.6}, {"charges": "-2/-3", "above_valence_band_eV": 1.21, "below_conduction_band_eV": 0.41}], "capture_of_a_carrier": {"check_of_the_relaxation_energy": {"method": "r²SCAN+rVV10 in VASP, on its own structures, corrected for each cell's size", "in_the_first_supercell_at_one_k_point_eV": 0.08}, "doubt": "In r²SCAN+rVV10 a larger supercell with four k-points makes the relaxation energy 88% higher. Neither cell's value is known to be right. This capture's own is the first cell's, so it and the distance, Huang–Rhys factor, barrier and emission that go with it can't be trusted. The zero-phonon line doesn't depend on it.", "charge_before": -2, "captures": "hole", "zero_phonon_line_eV": 1.02, "relaxation_energy_eV": 0.08, "mean_phonon_energy_meV": 17, "huang_rhys_factor": null, "classical_barrier_to_nonradiative_capture_eV": null, "emission_peak_if_radiative_eV": null, "emission_width_at_300_K_eV": null}}}}, "formation_energy_from_the_elements_in_mid_gap": {"about": "The guest comes from its element at 0 K, and any atom that it replaces returns to its own, so no compound limits their chemical potentials. The Fermi level is in the middle of HSE06's gap, and each method has its own lowest charge there. The elements have r²SCAN's structures and magnetic orders in each method, but for weak moments and moves worth under 0.05 eV, and any change that r²SCAN found in a larger supercell is added in each. Unless it's noted otherwise, the r²SCAN and rev-vdW-DF2 values are VASP's, shifted by our DFT code's difference from it on single points in r²SCAN. The HSE06 value comes from the same code and supercells as its levels, with no dispersion forces. The rev-vdW-DF2 value comes from single points in VASP on r²SCAN's structures and spins, at each charge within 0.5 eV of the lowest in r²SCAN. HSE06's and rev-vdW-DF2's formation energies haven't been checked against measurements. HSE06's value rests on elemental W, and a hybrid is poorly suited to a metal with partly filled d bands.", "r²SCAN+rVV10": {"program": "VASP, shifted towards our DFT code", "charge": -1, "energy_eV": 5.26}, "HSE06": {"program": "our DFT code", "charge": -1, "energy_eV": 5.68, "by_charge_with_fermi_level_at_valence_band_top_eV": {"0": 6.24, "−1": 6.48, "−2": 7.43, "−3": 8.61}}, "rev-vdW-DF2": {"program": "VASP, shifted towards our DFT code", "charge": -1, "energy_eV": 4.98}, "agreement": {"on_the_sign": "they agree", "spread_eV": 0.7, "spread_as_percent_of_the_mean_size": 13}}, "explaining_quantities": {"about": "These are for the first supercell, and the charges that came out stable, except those whose energy is only an estimate. Each functional relaxes from the last one's structure, and stops once it's predicted to gain under 8 meV more (16 in r²SCAN, after its first step), so distances may be a few hundredths of an Å off its own minimum, or still the last one's. One k-point can split bonds that should be equal, by as much as 6% for a soft centre in a narrow gap, and so a splitting of that size doesn't show a real distortion. A guest's move off its site may be false too. Orbitals are Kohn–Sham ones at the supercell's one k-point, which misses the band edges, and count from that functional's own valence-band top with no correction for the cell's charge, so they aren't transition levels. The nearest atoms needn't all be bonded.", "host_band_edges_on_r²SCAN+rVV10's_structure_with_the_mean_potentials_aligned": {"r²SCAN+rVV10": {"valence_band_top_eV": 0.0, "conduction_band_bottom_eV": 1.15}, "HSE06": {"valence_band_top_eV": -0.25, "conduction_band_bottom_eV": 1.33}}, "host_static_permittivity_in_r²SCAN_principal_values": [5.4, 13.3, 13.3], "r²SCAN+rVV10": {"moments_and_shares": "within VASP's atomic spheres", "nearest_atoms_of_the_replaced_atom_Å": {"S": [2.4, 2.4, 2.41, 2.41, 2.41, 2.41]}, "by_charge": {"+1": {"nearest_atoms_Å": {"S": [2.62, 2.63, 2.63, 3.08, 3.11, 3.12]}, "guest_off_its_site_Å": 0.99, "largest_move_of_a_host_atom_Å": 0.72, "the_cell's_moment_μB": 1, "moment_on_the_guest_μB": 0.01, "highest_filled_orbital": {"eV": -0.28, "percent_on_the_guest": 2}, "lowest_empty_orbital": {"eV": -0.15, "percent_on_the_guest": 2}}, "0": {"is_settled": false, "nearest_atoms_Å": {"S": [2.64, 2.64, 2.64, 3.0, 3.0, 3.0]}, "guest_off_its_site_Å": 0.77, "largest_move_of_a_host_atom_Å": 0.66, "the_cell's_moment_μB": 0, "highest_filled_orbital": {"eV": -0.16, "percent_on_the_guest": 3}, "lowest_empty_orbital": {"eV": 0.24, "percent_on_the_guest": 2}}, "-1": {"no_atom_moved_in_this_functional": true, "nearest_atoms_Å": {"S": [2.66, 2.66, 2.67, 2.91, 2.91, 2.92], "W": [3.31, 3.32]}, "guest_off_its_site_Å": 0.6, "largest_move_of_a_host_atom_Å": 0.63, "the_cell's_moment_μB": 1, "moment_on_the_guest_μB": 0.02, "highest_filled_orbital": {"eV": 0.27, "percent_on_the_guest": 3}, "lowest_empty_orbital": {"eV": 0.6, "percent_on_the_guest": 3}}, "-2": {"is_settled": false, "no_atom_moved_in_this_functional": true, "nearest_atoms_Å": {"S": [2.75, 2.75, 2.76, 2.76, 2.76, 2.76], "W": [3.27, 3.27, 3.27, 3.28, 3.29, 3.29]}, "guest_off_its_site_Å": 0.02, "largest_move_of_a_host_atom_Å": 0.38, "the_cell's_moment_μB": 2, "moment_on_the_guest_μB": 0.06, "highest_filled_orbital": {"eV": 0.48, "percent_on_the_guest": 4}, "lowest_empty_orbital": {"eV": 0.92, "percent_on_the_guest": 4}}, "-3": {"no_atom_moved_in_this_functional": true, "nearest_atoms_Å": {"S": [2.75, 2.75, 2.76, 2.76, 2.76, 2.77], "W": [3.25, 3.26, 3.26, 3.27, 3.3, 3.3]}, "guest_off_its_site_Å": 0.04, "largest_move_of_a_host_atom_Å": 0.4, "the_cell's_moment_μB": 1, "moment_on_the_guest_μB": 0.04, "highest_filled_orbital": {"eV": 0.96, "percent_on_the_guest": 4}, "lowest_empty_orbital": {"eV": 1.24, "percent_on_the_guest": 4}}}}, "HSE06": {"moments_and_shares": "Hirshfeld's and Voronoi's, in our DFT code", "nearest_atoms_of_the_replaced_atom_Å": {"S": [2.39, 2.39, 2.4, 2.4, 2.4, 2.4]}, "by_charge": {"0": {"nearest_atoms_Å": {"S": [2.64, 2.64, 2.64, 2.97, 2.98, 2.98]}, "guest_off_its_site_Å": 0.76, "largest_move_of_a_host_atom_Å": 0.66, "the_cell's_moment_μB": 0, "highest_filled_orbital": {"eV": -0.27, "percent_on_the_guest": 3}, "lowest_empty_orbital": {"eV": 0.57, "percent_on_the_guest": 4}}, "-1": {"nearest_atoms_Å": {"S": [2.66, 2.66, 2.66, 2.89, 2.9, 2.91], "W": [3.32]}, "guest_off_its_site_Å": 0.59, "largest_move_of_a_host_atom_Å": 0.62, "the_cell's_moment_μB": 1, "moment_on_the_guest_μB": 0.07, "highest_filled_orbital": {"eV": 0.16, "percent_on_the_guest": 5}, "lowest_empty_orbital": {"eV": 0.99, "percent_on_the_guest": 5}}, "-2": {"no_atom_moved_in_this_functional": true, "nearest_atoms_Å": {"S": [2.74, 2.75, 2.75, 2.75, 2.76, 2.76], "W": [3.27, 3.27, 3.27, 3.28, 3.29, 3.29]}, "guest_off_its_site_Å": 0.02, "largest_move_of_a_host_atom_Å": 0.38, "the_cell's_moment_μB": 2, "moment_on_the_guest_μB": 0.17, "highest_filled_orbital": {"eV": 0.48, "percent_on_the_guest": 7}, "lowest_empty_orbital": {"eV": 1.34, "percent_on_the_guest": 6}}, "-3": {"nearest_atoms_Å": {"S": [2.73, 2.73, 2.75, 2.75, 2.75, 2.76], "W": [3.25, 3.25, 3.26, 3.27, 3.29, 3.3]}, "guest_off_its_site_Å": 0.04, "largest_move_of_a_host_atom_Å": 0.39, "the_cell's_moment_μB": 1, "moment_on_the_guest_μB": 0.08, "highest_filled_orbital": {"eV": 1.04, "percent_on_the_guest": 7}, "lowest_empty_orbital": {"eV": 1.71, "percent_on_the_guest": 4}}}}, "DD-RSH-CAM": {"moments_and_shares": "Hirshfeld's and Voronoi's, in our DFT code", "nearest_atoms_of_the_replaced_atom_Å": {"S": [2.39, 2.39, 2.4, 2.4, 2.4, 2.4]}, "by_charge": {"0": {"nearest_atoms_Å": {"S": [2.64, 2.64, 2.65, 2.98, 2.99, 2.99]}, "guest_off_its_site_Å": 0.76, "largest_move_of_a_host_atom_Å": 0.67, "the_cell's_moment_μB": 0, "highest_filled_orbital": {"eV": -0.22, "percent_on_the_guest": 3}, "lowest_empty_orbital": {"eV": 0.63, "percent_on_the_guest": 4}}, "-1": {"nearest_atoms_Å": {"S": [2.66, 2.66, 2.67, 2.9, 2.91, 2.91], "W": [3.32, 3.32]}, "guest_off_its_site_Å": 0.59, "largest_move_of_a_host_atom_Å": 0.62, "the_cell's_moment_μB": 1, "moment_on_the_guest_μB": 0.07, "highest_filled_orbital": {"eV": 0.19, "percent_on_the_guest": 5}, "lowest_empty_orbital": {"eV": 1.04, "percent_on_the_guest": 5}}, "-2": {"nearest_atoms_Å": {"S": [2.75, 2.75, 2.75, 2.76, 2.76, 2.76], "W": [3.27, 3.27, 3.27, 3.27, 3.29, 3.29]}, "guest_off_its_site_Å": 0.02, "largest_move_of_a_host_atom_Å": 0.39, "the_cell's_moment_μB": 2, "moment_on_the_guest_μB": 0.17, "highest_filled_orbital": {"eV": 0.48, "percent_on_the_guest": 7}, "lowest_empty_orbital": {"eV": 1.37, "percent_on_the_guest": 7}}, "-3": {"nearest_atoms_Å": {"S": [2.74, 2.74, 2.76, 2.76, 2.76, 2.76], "W": [3.25, 3.25, 3.26, 3.27, 3.3, 3.3]}, "guest_off_its_site_Å": 0.04, "largest_move_of_a_host_atom_Å": 0.4, "the_cell's_moment_μB": 1, "moment_on_the_guest_μB": 0.08, "highest_filled_orbital": {"eV": 1.01, "percent_on_the_guest": 7}, "lowest_empty_orbital": {"eV": 1.74, "percent_on_the_guest": 5}}}}}, "structure": {"host": {"relaxed_in": "r²SCAN+rVV10", "relaxed_by": "our DFT code", "cell": {"a": 3.17, "c": 12.494}, "sites": [["W", "2c", "1/3", "2/3", 0.25], ["S", "4f", "1/3", "2/3", 0.6249]], "starting_structure": "a measured one from the Crystallography Open Database"}, "defect_in_r²SCAN+rVV10": {"supercell_vectors_Å": [[9.511, 0.0, 0.0], [4.756, 8.237, 0.0], [0.0, 0.0, 12.494]], "the_16_nearest_atoms_from_the_guest_by_charge_Å": {"+1": [["S", -2.18, -1.23, -0.75], ["S", 2.2, -1.22, -0.75], ["S", 0.02, 2.52, -0.76], ["S", -1.59, -0.91, 2.48], ["S", 1.62, -0.92, 2.49], ["S", 0.0, 1.88, 2.49], ["W", 1.69, -2.78, 1.04], ["W", -1.57, 2.87, 1.04], ["W", -1.69, -2.79, 1.08], ["W", -3.28, -0.04, 1.09], ["W", 1.59, 2.88, 1.09], ["W", 3.29, -0.05, 1.1], ["S", 0.0, -3.61, -0.47], ["S", 3.13, 1.82, -0.47], ["S", -3.14, 1.82, -0.47], ["S", 0.01, 0.02, -3.68]], "0, not settled": [["S", 2.11, -1.25, -0.98], ["S", -0.03, 2.45, -0.99], ["S", -2.13, -1.23, -0.98], ["S", 1.65, -0.99, 2.3], ["S", -1.67, -0.97, 2.29], ["S", -0.03, 1.92, 2.3], ["W", 1.55, 2.87, 0.85], ["W", -1.61, 2.86, 0.79], ["W", 1.67, -2.83, 0.79], ["W", 3.27, -0.1, 0.86], ["W", -1.71, -2.83, 0.83], ["W", -3.31, -0.07, 0.84], ["S", 3.07, 1.77, -0.7], ["S", -3.17, 1.8, -0.71], ["S", -0.03, -3.66, -0.71], ["S", -0.02, -0.01, -3.9]], "-1": [["S", 2.07, -1.23, -1.13], ["S", 0.0, 2.4, -1.16], ["S", -2.07, -1.23, -1.17], ["S", -1.68, -1.0, 2.16], ["S", 0.0, 1.94, 2.17], ["S", 1.69, -1.01, 2.16], ["W", 1.59, 2.83, 0.66], ["W", -1.58, 2.85, 0.62], ["W", -3.28, -0.1, 0.66], ["W", -1.66, -2.84, 0.65], ["W", 3.28, -0.1, 0.67], ["W", 1.69, -2.85, 0.63], ["S", -3.12, 1.77, -0.88], ["S", 3.14, 1.77, -0.88], ["S", 0.01, -3.69, -0.89], ["S", 0.01, -0.03, -4.08]], "-2, not settled": [["S", -1.88, -1.09, 1.68], ["S", -1.87, -1.08, -1.71], ["S", 1.89, -1.09, 1.68], ["S", 0.0, 2.18, 1.69], ["S", 1.88, -1.09, -1.71], ["S", 0.0, 2.17, -1.7], ["W", -1.59, 2.86, -0.01], ["W", 1.68, -2.81, -0.02], ["W", 1.57, 2.88, -0.01], ["W", 3.28, -0.08, -0.02], ["W", -1.69, -2.82, -0.02], ["W", -3.29, -0.06, -0.01], ["S", 3.13, 1.81, 1.51], ["S", 3.13, 1.81, -1.54], ["S", -3.15, 1.82, 1.51], ["S", 0.0, -3.64, 1.51]], "-3": [["S", -1.87, -1.09, 1.69], ["S", -1.86, -1.08, -1.71], ["S", 1.86, -1.11, 1.7], ["S", 1.86, -1.11, -1.72], ["S", -0.02, 2.17, 1.7], ["S", -0.02, 2.16, -1.72], ["W", -1.61, 2.82, -0.01], ["W", 1.63, -2.82, -0.01], ["W", 1.53, 2.88, -0.01], ["W", 3.27, -0.12, -0.01], ["W", -1.7, -2.83, -0.01], ["W", -3.3, -0.08, -0.01], ["S", 3.09, 1.78, 1.51], ["S", 3.09, 1.78, -1.53], ["S", -3.18, 1.8, 1.51], ["S", -3.18, 1.8, -1.54]]}}}, "notes": {"on all the methods": ["Charges from +2 to −4 were calculated, in a supercell of 54 atoms whose images lie 9.5 Å apart. There, at one mean-value k-point, away from Γ, VASP relaxed 73 defect structures with PBEsol, and then, with r²SCAN+rVV10, the best at each charge that the defect held. A relaxation stops, often at its first step in the second functional, once it is predicted to gain under 4 meV more in the first or 8 meV in the second (16 after its first step), and that gain is counted. One that runs out of steps may have up to 50 meV left. The size correction (after Kumagai and Oba) uses a static permittivity of 5.4 to 13.3 by axis. That correction takes the crystal as uniform, and served for the search's comparisons of sites, structures and spins in PBEsol and r²SCAN+rVV10, and for relaxation energies. For the formation energies and levels it was then replaced, in each functional and supercell, by a like correction for a Gaussian charge in a stack of dielectric slabs, one for each layer, with 0.8 Å of vacuum between them and the same overall permittivities. That includes a dipole across the nearest gap between layers, whose size was matched to the far atoms' potentials. None of the tests against measurements used the slabs. Of the structures in PBEsol, 40 began from random distortions, at charges of +1, 0, −1, −2, −3 and −4. Where PBEsol left other forms near the best there, the lowest few were relaxed in r²SCAN+rVV10 too. That stage found no clearly lower state that is counted.", "This Ba has no valence electron left to give once the defect's charge is −2, so at 0 the further holes are on the host's atoms.", "At a charge of +1, 0, −1, −2, −3 and −4 the larger supercell changed the energy by far more than is usual, so the two cells may have relaxed to different structures, and the energies and levels there are less sure.", "Only the nearest neighbours are listed, so longer bonds may be left out.", "Every value leaves out spin–orbit coupling, which in r²SCAN+rVV10 narrows the host's gap by 0.05 eV (4%).", "The host was relaxed with its symmetry kept. On a coarser k-mesh that both codes took, VASP's gap with the supercell's PAW files differs from our DFT code's in HSE06 by +0.033 eV (+2.1%), and in DD-RSH-CAM by +0.042 eV (+2.6%). The conduction-band bottom is set by our DFT code's gap, so depths below it from VASP's cells would change by as much against VASP's own.", "DD-RSH-CAM's share of exact exchange comes from the electronic permittivity in r²SCAN, and wasn't made self-consistent. Fitted to the screening in the random-phase approximation on r²SCAN's bands, its inverse range is 1.40 Å⁻¹.", "The search can still miss a lower structure. In 91 settled defects of a random sample, twelve further random starting structures at each charge that they held lowered the least energy at some Fermi level by over 0.1 eV in 11, in r²SCAN's first supercell. The median of those falls was 0.4 eV (17% of the gap), and the largest 1.9 eV. Counting unstable charges too, 27 of 424 states fell by over 0.1 eV. This record's values include no such further random structures.", "To scale any error here, 0.1 eV is 6.3% of this crystal's gap in HSE06. The tests and other runs of ours that the methods' notes cite mostly used earlier builds of the programs."], "on r²SCAN+rVV10": ["Aligned by the mean electrostatic potential, HSE06's valence-band top lies 0.25 eV below r²SCAN+rVV10's, and its conduction-band bottom 0.19 eV above r²SCAN+rVV10's, whose gap is 1.15 eV with the supercell's settings. Unless it is said below, a deep level stays put while those edges move, so its depth changes by that edge's shift.", "With r²SCAN+rVV10, VASP also relaxed the states that are stable or nearly so in a larger supercell, of 114 atoms whose images lie 13.8 Å apart, and corrected them likewise. That changed their energies by −0.95 eV at +1, −0.90 eV at 0, −1.03 eV at −1, −0.85 eV at −2, −1.01 eV at −3 and −1.13 eV at −4. In that cell they and the perfect crystal were last relaxed with four k-points in place of one, which by itself changed their energies by up to 0.05 eV. The results include those changes, while the structures and the relaxation that follows a capture are the first cell's. Any other charge takes the change of the nearest one that was repeated. Counting from the valence-band top, the first cell alone gave (+1/0) at 0.03 eV; (0/−1) at 0.53 eV; (−1/−2) at 0.89 eV; (−2/−3) at 1.44 eV. A still larger cell might move (0/−1), (−1/−2), (−2/−3) and the formation energy by up to as much again, either way.", "Where one more hole or electron leaves the structure and the other spins much as they were, the number of such carriers that are taken to move with their band edge grows by at most one, and beyond the stable charges it doesn't fall. ", "At a charge of −2, with two unpaired electrons and 82% of the atoms' spin on six W, it has 6 S at 2.76 Å and 6 W at 3.28 Å, where W had 6 S at 2.41 Å and 6 W at 3.17 Å. At a charge of −1, with one unpaired electron and 85% of the atoms' spin on six W, it has 6 S at 2.66 to 2.92 Å, where W had 6 S at 2.41 Å, and lies 0.6 Å off the site. At a charge of −3, with one unpaired electron and 58% of the atoms' spin on two W, it has 6 S at 2.76 Å and 6 W at 3.25 to 3.30 Å, where W had 6 S at 2.41 Å and 6 W at 3.17 Å. At a charge of 0, it has 6 S at 2.64 to 3.00 Å, where W had 6 S at 2.41 Å, and lies 0.8 Å off the site. At a charge of +1, with one unpaired electron and 48% of the atoms' spin on four W, it has 6 S at 2.62 to 3.12 Å, where W had 6 S at 2.41 Å, and lies 1.0 Å off the site, and 3 S atoms have moved 0.7 Å away from the defect's site.", "At a charge of −2 the defect can capture a hole from the valence-band top, which frees 1.08 eV. The atoms then move, by 8.1 amu^½ Å in mass-weighted distance, and give 0.08 eV to phonons. They relax too little within the cell for the phonons' energy to be told from noise. Any error in HSE06's gap passes into these energies. In our tests of an earlier version of this method in GaN, emission peaks were 0.15 to 0.9 eV too low, or 4 to 26% of its gap. In r²SCAN+rVV10 a larger supercell with four k-points makes the relaxation energy 88% higher. Neither cell's value is known to be right. This capture's own is the first cell's, so it and the distance, Huang–Rhys factor, barrier and emission that go with it can't be trusted. The zero-phonon line doesn't depend on it.", "Each layer's mean position in its plane was held, since in a supercell one defect can make whole layers slide, as it couldn't in a large crystal. The spin isn't settled, since in the first supercell, with two unpaired electrons the charge of 0 lies only about 0.14 eV higher than with none; and with no unpaired electrons the charge of −2 lies only about 0.05 eV higher than with two. No sure result came of the search for a distortion that traps a hole at a charge of −4, so a lower state at a charge of −3 may have been missed.", "These further numbers aren't settled. At a charge of −3 the search for a trapped hole found one that is bound by 0.69 eV, but its level reached the gap's other edge, where this method can't follow it. The distortion that traps the hole costs 0.64 eV, so that its light would peak at 0.24 eV.", "At a charge of +2, where it isn't stable, the last carriers may be the band's own, which only so small a cell holds near the defect. The level (+1/0) lies inside r²SCAN's own valence band, and would leave the gap if it moved with that edge to HSE06's. The level (+1/0) lies so near the valence-band top that the charge +1 may not be stable. The charge −2 is stable by only 0.10 eV, which is within this method's error, so it may not be stable at all.", "The chemical potentials rest on energies at 0 K in r²SCAN+rVV10, by our DFT code, of the elements, the host and any competing phases, each relaxed within its symmetry and searched for lower magnetic states in small cells. Those phases were picked from lists of known and predicted crystals by earlier calculations and learned potentials' estimates, so one may have been missed. Unmeasured cells that seem to be only the host with a little of the guest weren't counted."], "on HSE06": ["Our DFT code then relaxed the perfect cell and ten of the defect's structures in HSE06, on the same lattice but without dispersion forces. The perfect cell's atoms moved by up to 0.01 Å, which gained 0.04 eV, and the defect's structures were given the same moves beforehand. The valence-band top and the gap of 1.59 eV are HSE06's by our DFT code for the crystal's own cell, whose atoms were relaxed likewise, but on a k-mesh and with its symmetry kept. That widened the gap by 0.01 eV.", "At each structure's end our DFT code searched for a lower electronic state, with the net spin free. The atoms were held in that search, so it can miss a state that is lower only once they have moved. For the states that count it found none more than 0.03 eV lower.", "With r²SCAN+rVV10, VASP also relaxed the states that are stable or nearly so in a larger supercell, of 114 atoms whose images lie 13.8 Å apart, and corrected them likewise. That changed their energies by −0.95 eV at +1, −0.90 eV at 0, −1.03 eV at −1, −0.85 eV at −2, −1.01 eV at −3 and −1.13 eV at −4. In that cell they and the perfect crystal were last relaxed with four k-points in place of one, which by itself changed their energies by up to 0.05 eV. HSE06 wasn't run in that cell, and its energies at those charges are given the same changes. A still larger cell might move a level by up to as much again, either way. Any other charge takes the change of the nearest one that was repeated.", "As the Fermi level rises through the gap, the defect's charge goes from 0 to −1, then −2, then −3. (0/−1) lies 0.24 eV above the valence-band top and 1.35 eV below the conduction-band bottom. (−1/−2) lies 0.95 eV above the valence-band top and 0.64 eV below the conduction-band bottom. (−2/−3) lies 1.18 eV above the valence-band top and 0.41 eV below the conduction-band bottom. No positive state was found to be stable in the gap (though the crossing (+1/0) lies only 0.08 eV inside the valence band).", "Counting from the valence-band top, the study from r²SCAN+rVV10's energies, in HSE06's gap of 1.58 eV on r²SCAN's structure, has (+1/0) at 0.08 eV; (0/−1) at 0.40 eV; (−1/−2) at 1.08 eV; (−2/−3) at 1.27 eV.", "At a charge of −2, with two unpaired electrons and 76% of the atoms' spin on six W and one Ba, it has 6 S at 2.75 Å and 6 W at 3.28 Å, where W had 6 S at 2.40 Å and 6 W at 3.17 Å. At a charge of −1, with one unpaired electron and 78% of the atoms' spin on six W, it has 6 S at 2.66 to 2.91 Å, where W had 6 S at 2.40 Å, and lies 0.6 Å off the site. At a charge of −3, with one unpaired electron and 58% of the atoms' spin on two W, it has 6 S at 2.75 Å and 6 W at 3.25 to 3.30 Å, where W had 6 S at 2.40 Å and 6 W at 3.17 Å. At a charge of 0, it has 6 S at 2.64 to 2.98 Å, where W had 6 S at 2.40 Å, and lies 0.8 Å off the site.", "The defect's own relaxation in HSE06 gained 0.01 eV at +2, 0.01 eV at +1, 0.01 eV at 0, 0.02 eV at −1, 0.00 eV at −2, 0.01 eV at −3 and 0.01 eV at −4.", "At a charge of −2 the defect can capture a hole from the valence-band top, which frees 0.95 eV. The atoms then move, by 8.2 amu^½ Å in mass-weighted distance, and give 0.06 eV to phonons. They relax too little within the cell for the phonons' energy to be told from noise. Any error in HSE06's gap passes into these energies. This hybrid's light, as it's calculated here, wasn't checked against measurement. In r²SCAN+rVV10 a larger supercell with four k-points makes the relaxation energy 88% higher. Neither cell's value is known to be right. This capture's own is the first cell's, so it and the distance, Huang–Rhys factor, barrier and emission that go with it can't be trusted. The zero-phonon line doesn't depend on it.", "Each layer's mean position in its plane was held, since in a supercell one defect can make whole layers slide, as it couldn't in a large crystal. No sure result came of the search for a distortion that traps a hole at a charge of −4, so a lower state at a charge of −3 may have been missed.", "The charge −2 is stable by only 0.11 eV, which is within this method's error, so it may not be stable at all."], "on DD-RSH-CAM": ["Our DFT code then relaxed the perfect cell and ten of the defect's structures in DD-RSH-CAM, on the same lattice but without dispersion forces. The perfect cell's atoms moved by up to 0.01 Å, which gained 0.03 eV, and the defect's structures were given the same moves beforehand. The valence-band top and the gap of 1.62 eV are DD-RSH-CAM's by our DFT code for the crystal's own cell, whose atoms were relaxed likewise, but on a k-mesh and with its symmetry kept. That widened the gap by 0.01 eV. DD-RSH-CAM's share of exact exchange falls from 100% at short range to 9% at long range, which is the inverse of the crystal's electronic permittivity, and is half way between at 0.3 Å. Where a band edge is made of d levels whose shell isn't full, DD-RSH-CAM's gap can be far too wide: by 1 to 3 eV in the monoxides from MnO to NiO (Liu et al., 2020, J. Phys.: Condens. Matter 32, 015502). In our tests it is 0.7 eV too wide in TiO₂, whose shell is empty, and in LiCoO₂, whose cobalt has no moment, it is 6.5 eV where HSE06 gives 4.2.", "At each structure's end our DFT code searched for a lower electronic state, with the net spin free. The atoms were held in that search, so it can miss a state that is lower only once they have moved. For the states that count it found none more than 0.03 eV lower.", "With r²SCAN+rVV10, VASP also relaxed the states that are stable or nearly so in a larger supercell, of 114 atoms whose images lie 13.8 Å apart, and corrected them likewise. That changed their energies by −0.95 eV at +1, −0.90 eV at 0, −1.03 eV at −1, −0.85 eV at −2, −1.01 eV at −3 and −1.13 eV at −4. In that cell they and the perfect crystal were last relaxed with four k-points in place of one, which by itself changed their energies by up to 0.05 eV. DD-RSH-CAM wasn't run in that cell, and its energies at those charges are given the same changes. A still larger cell might move a level by up to as much again, either way. Any other charge takes the change of the nearest one that was repeated.", "As the Fermi level rises through the gap, the defect's charge goes from 0 to −1, then −2, then −3. (0/−1) lies 0.30 eV above the valence-band top and 1.31 eV below the conduction-band bottom. (−1/−2) lies 1.02 eV above the valence-band top and 0.60 eV below the conduction-band bottom. (−2/−3) lies 1.21 eV above the valence-band top and 0.41 eV below the conduction-band bottom. No positive state was found to be stable in the gap (though +1 misses by under 0.01 eV).", "Counting from the valence-band top, the study from r²SCAN+rVV10's energies, in HSE06's gap of 1.6 eV, has (+1/0) at 0.08 eV; (0/−1) at 0.40 eV; (−1/−2) at 1.08 eV; (−2/−3) at 1.27 eV. That puts (+1/0) 1.50 eV, (0/−1) 1.18 eV, (−1/−2) 0.50 eV and (−2/−3) 0.31 eV below HSE06's conduction-band bottom.", "At a charge of −2, with two unpaired electrons and 76% of the atoms' spin on six W and one Ba, it has 6 S at 2.75 Å and 6 W at 3.28 Å, where W had 6 S at 2.40 Å and 6 W at 3.17 Å. At a charge of −1, with one unpaired electron and 78% of the atoms' spin on six W, it has 6 S at 2.66 to 2.91 Å, where W had 6 S at 2.40 Å, and lies 0.6 Å off the site. At a charge of −3, with one unpaired electron and 56% of the atoms' spin on two W, it has 6 S at 2.75 Å and 6 W at 3.25 to 3.30 Å, where W had 6 S at 2.40 Å and 6 W at 3.17 Å. At a charge of 0, it has 6 S at 2.64 to 2.99 Å, where W had 6 S at 2.40 Å, and lies 0.8 Å off the site.", "The defect's own relaxation in DD-RSH-CAM gained 0.01 eV at +2, 0.01 eV at +1, 0.00 eV at 0, 0.01 eV at −1, 0.00 eV at −2, 0.01 eV at −3 and 0.01 eV at −4.", "At a charge of −2 the defect can capture a hole from the valence-band top, which frees 1.02 eV. The atoms then move, by 7.9 amu^½ Å in mass-weighted distance, and give 0.08 eV to phonons. By the forces that set off that motion, the phonons' mean energy is 17 meV. Any error in DD-RSH-CAM's gap passes into these energies. This hybrid's light, as it's calculated here, wasn't checked against measurement. In r²SCAN+rVV10 a larger supercell with four k-points makes the relaxation energy 88% higher. Neither cell's value is known to be right. This capture's own is the first cell's, so it and the distance, Huang–Rhys factor, barrier and emission that go with it can't be trusted. The zero-phonon line doesn't depend on it.", "Each layer's mean position in its plane was held, since in a supercell one defect can make whole layers slide, as it couldn't in a large crystal. No sure result came of the search for a distortion that traps a hole at a charge of −4, so a lower state at a charge of −3 may have been missed.", "The charge −2 is stable by only 0.09 eV, which is within this method's error, so it may not be stable at all."]}, "run_times": ["HSE06 single point, with a search for lower states, in our DFT code (54 atoms): 169 s on 8 vCPUs (AMD EPYC).", "HSE06 relaxation, with a search for lower states, in our DFT code, 2 runs (54 atoms): 97 to 2,707 s each on 8 vCPUs (AMD EPYC, Intel Xeon).", "HSE06 band edges of the host in our DFT code (6 atoms): 5 s on 16 vCPUs (AMD EPYC).", "HSE06 relaxation of the host's own cell in our DFT code (6 atoms): 15 s on 8 vCPUs (AMD EPYC).", "HSE06 band edges of the host in our DFT code (6 atoms): 19 s on 8 vCPUs (AMD EPYC).", "HSE06 relaxation, with a search for lower states, in our DFT code, 10 runs (54 atoms): 18 to 34 s each on one H200.", "DD-RSH-CAM single point, with a search for lower states, in our DFT code (54 atoms): 373 s on 8 vCPUs (AMD EPYC).", "DD-RSH-CAM relaxation, with a search for lower states, in our DFT code, 2 runs (54 atoms): 121 to 2,180 s each on 8 vCPUs (AMD EPYC, Intel Xeon).", "DD-RSH-CAM band edges of the host in our DFT code (6 atoms): 8 s on 16 vCPUs (AMD EPYC).", "DD-RSH-CAM relaxation of the host's own cell in our DFT code (6 atoms): 13 s on 8 vCPUs (AMD EPYC).", "DD-RSH-CAM band edges of the host in our DFT code (6 atoms): 12 s on 8 vCPUs (AMD EPYC).", "DD-RSH-CAM relaxation, with a search for lower states, in our DFT code, 10 runs (54 atoms): 23 to 52 s each on one H200.", "HSE06 single point, with a search for lower states, in our DFT code (54 atoms): 15 s on one H200.", "DD-RSH-CAM single point, with a search for lower states, in our DFT code (54 atoms): 23 s on one H200.", "HSE06 single point of a reference in our DFT code, 2 runs (1 atoms): 14 to 27 s each on 8 vCPUs (AMD EPYC, Intel Xeon).", "r²SCAN+rVV10 single point, with a search for lower states, in our DFT code, 6 runs (54 atoms): 24 to 251 s each on 8 vCPUs (AMD EPYC, Intel Xeon).", "r²SCAN+rVV10 single point of a reference in our DFT code, 2 runs (1 atoms): 3 to 5 s each on 8 vCPUs (AMD EPYC, Intel Xeon).", "G₀W₀ of the host in our DFT code (6 atoms): 26 s on 16 vCPUs (Intel Xeon).", "G₀W₀ of a doped supercell in our DFT code (54 atoms): 43 s on 16 vCPUs (AMD EPYC)."]}